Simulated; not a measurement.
{"material": "amorphous Co₆₆Ta₁₇B₁₁Ga₆", "nominal_atomic_percent": {"B": 11.0, "Co": 66.0, "Ga": 6.0, "Ta": 17.0}, "how_its_cells_were_made": "The learned potential PET-OMat-S 1.0 cooled 4 melts of about 100 atoms (starting temperature 3600 to 4200 K) at 100 to 120 K/ps, with its pressure corrected to DFT's, to 45% of their starting temperature, and then to 300 K in a few ps. VASP, in r²SCAN at one k-point, with collinear spin from a ferromagnetic start, then relaxed each glass's atoms and volume at 0 K. So fast a quench leaves more disorder than a real glass has, and the composition may really crystallise or unmix.", "cell": "Number 2 of 4. One cell's values scatter about the glass's.", "atoms_in_the_cell": {"B": 11, "Co": 66, "Ga": 6, "Ta": 17}, "structure": {"method": "A learned potential's quench, relaxed in r²SCAN by VASP.", "cubic_cell_side_angstrom": 10.505, "positions_angstrom": {"B": [[9.99, 5.73, 2.52], [1.0, 8.31, 1.65], [6.41, 9.86, 0.38], [7.71, 1.14, 7.69], [2.25, 7.67, 6.52], [8.21, 0.24, 2.52], [2.62, 0.51, 4.63], [0.37, 2.73, 4.01], [5.64, 8.14, 5.02], [0.77, 2.59, 5.87], [5.14, 8.76, 3.44]], "Co": [[6.72, 5.8, 10.29], [2.0, 1.0, 6.52], [5.1, 5.39, 1.55], [9.63, 1.76, 2.77], [6.87, 1.96, 6.11], [1.3, 9.44, 5.77], [3.37, 7.63, 4.54], [7.52, 6.22, 2.32], [4.33, 9.55, 0.49], [5.9, 4.27, 3.45], [10.0, 0.57, 0.76], [5.21, 6.2, 5.85], [9.4, 2.98, 0.82], [3.49, 3.26, 2.16], [3.65, 1.23, 0.83], [3.73, 10.06, 3.09], [9.27, 2.62, 5.17], [7.68, 1.28, 0.88], [7.77, 9.88, 6.53], [2.28, 8.15, 9.94], [2.73, 5.44, 6.03], [9.34, 1.79, 9.28], [10.09, 9.77, 2.72], [2.26, 9.24, 7.9], [2.83, 3.19, 7.1], [1.26, 6.67, 2.84], [6.38, 8.32, 9.58], [8.55, 7.4, 10.2], [5.81, 0.25, 7.59], [1.64, 9.14, 3.49], [2.71, 5.35, 0.89], [1.0, 7.2, 5.15], [0.75, 0.12, 9.08], [3.76, 7.23, 7.64], [4.53, 1.69, 3.63], [5.58, 2.34, 1.55], [6.03, 10.44, 2.25], [9.13, 6.57, 4.11], [2.4, 2.84, 4.61], [1.2, 6.28, 7.76], [10.42, 4.07, 9.56], [8.13, 9.31, 1.15], [0.87, 2.36, 8.09], [8.6, 0.3, 4.52], [6.13, 6.41, 8.12], [6.01, 7.93, 1.42], [0.12, 4.27, 7.09], [7.43, 7.23, 5.65], [4.28, 4.89, 7.88], [5.52, 6.72, 3.56], [8.9, 4.14, 3.17], [9.07, 5.26, 0.76], [5.63, 0.95, 9.97], [5.92, 8.46, 7.02], [8.06, 7.83, 7.81], [4.29, 1.4, 5.99], [4.41, 9.16, 8.78], [0.52, 0.82, 4.55], [8.67, 3.01, 7.5], [9.58, 7.55, 1.89], [6.6, 4.26, 7.53], [9.56, 6.43, 6.43], [1.9, 10.01, 0.92], [10.39, 8.92, 0.01], [5.15, 2.51, 7.95], [5.96, 10.4, 4.8]], "Ga": [[7.2, 3.96, 1.39], [4.35, 6.63, 9.96], [9.59, 8.72, 5.27], [2.16, 4.56, 9.08], [1.85, 1.29, 2.6], [7.14, 2.84, 9.49]], "Ta": [[7.77, 4.71, 5.4], [7.52, 8.6, 3.5], [4.4, 3.56, 10.21], [8.7, 5.45, 8.5], [0.6, 6.42, 0.13], [3.32, 0.92, 8.75], [3.44, 7.66, 1.88], [0.43, 4.85, 4.74], [3.87, 9.5, 6.02], [10.44, 8.31, 8.02], [3.32, 5.27, 3.57], [8.26, 10.04, 9.24], [4.85, 3.7, 5.54], [7.16, 2.11, 3.58], [9.9, 0.66, 6.83], [1.42, 2.16, 0.04], [0.94, 3.96, 2.11]]}}, "density": {"method": "The volume that VASP's r²SCAN gave after the learned potential's quench.", "known_error": "Against 31 measured amorphous metals it was 3% high on average, and its root-mean-square error in a change was 9%.", "g_per_cm3": 10.7}}